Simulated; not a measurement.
{"material": "amorphous Hf₇₁Al₂₉ oxynitride with 10% N", "nominal_atomic_percent": {"Al": 10.48, "Hf": 25.66, "N": 6.39, "O": 57.47}, "how_its_cells_were_made": "The learned potential PET-MAD-S 1.6 cooled 6 melts of about 99 atoms (starting temperature 4100 to 4500 K) at 90 to 99 K/ps, with its pressure corrected to DFT's, to 45% of their starting temperature, and then to 300 K in a few ps. VASP, in r²SCAN+rVV10 without spin, then relaxed each glass's atoms and volume at 0 K. Springs kept the hot anions from pairing. So fast a quench leaves more disorder than a real glass has, and the composition may really crystallise or unmix.", "cells": 6, "density": {"method": "The volume that VASP's r²SCAN+rVV10 gave after the learned potential's quench.", "known_error": "It was 4% from the measured density (root mean square) in 45 oxide glasses and dense films.", "g_per_cm3": 8.33}, "thermal_conductivity": {"method": "Calculated by the harmonic theory of Allen and Feldman, in r²SCAN+rVV10 without spin, by our plane-wave PAW DFT code. That relaxed each cell's atoms again at its volume, to 0.003 eV/Å, and found its force constants by perturbation theory, at 500 eV and Γ. They were interpolated to 4×4×4 wavevectors, with the long-ranged forces of the Born charges. A mode's diffusivity sums its couplings to the others by the heat flux, and we gave that sum's delta function a Gaussian's standard deviation of 1.2 to 1.3 meV, which is four spacings of the lower half of the modes. The modes have Bose–Einstein statistics, and the structure is frozen at every temperature. Anharmonicity, the long free paths of sound waves, any electrons' heat and a film's interfaces are left out.", "known_error": "It usually reads low, and it failed its check on films. For about 55 bulk oxide glasses at room temperature, it gave a median 0.8 of the measured value, and 0.65 to 1.1 for eight in ten. About a quarter of those were measured as diffusivities, which we multiplied by our own heat capacities. For 19 oxide and nitride films the median was 0.8 too, but that range was 0.5 to 1.6, and it predicted the changes between one laboratory's films no better than assuming none. In–Zn and In–Ga–Zn oxides read 0.45 to 0.75, and no oxide of Hf or Zr could be checked. Other temperatures are nearly unchecked, and the cold values can be much lower still, as Si₃N₄'s was at 100 K.", "numerical_tests": "In tests on three to fourteen oxide cells each, other k-points, a higher cutoff or HSE06 moved the value at 300 K by under 2%. Twice the atoms moved Al₂O₃'s by 2%, and SiO₂'s by −1 ± 8%. VASP's force constants, with our own sum, agreed within 3% in two cells.", "cautions": ["Some of these results are doubtful; see the notes after them."], "at_300_k_w_per_m_k": 0.858, "its_standard_error_over_the_cells": 0.01, "by_cell_at_300_k_w_per_m_k": {"1": 0.804, "2": 0.833, "3": 0.893, "4": 0.858, "5": 0.869, "6": 0.89}, "thermal_diffusivity_at_300_k_mm2_per_s": 0.334, "by_temperature_w_per_m_k": {"100 K": 0.38, "150 K": 0.546, "200 K": 0.681, "250 K": 0.783, "300 K": 0.858, "400 K": 0.954, "500 K": 1.01, "600 K": 1.04}, "notes_on_the_results": {"cautions": ["In cell 3, the Bragg reflections are near or over our limit for a glass, so there may be some crystalline order."]}}, "minimum_thermal_conductivity": {"method": "Cahill and Pohl's formula, for comparison, with the speeds of sound from Voigt's averages of VASP's r²SCAN+rVV10 elastic constants. For those a learned potential proposed how the ions follow a strain.", "known_error": "For about 75 oxides and nitrides, the value at 300 K was a median 1.0 times the measured one, and 0.7 to 1.6 for eight in ten. Such cells' Young's moduli average about a fifth under the measured ones, so the speeds are probably a tenth low.", "longitudinal_and_transverse_speeds_km_per_s": [5.34, 2.78], "at_300_k_w_per_m_k": 1.0, "at_high_temperature_w_per_m_k": 1.2}, "thermodynamics": {"method": "Our harmonic sums over the same r²SCAN+rVV10 modes of our DFT code, at constant volume.", "known_error": "They weren't checked against measurements. They leave out anharmonicity, expansion, the glass transition and the configurational entropy.", "heat_capacity_j_per_g_k": {"100 K": 0.12, "150 K": 0.184, "200 K": 0.237, "250 K": 0.278, "300 K": 0.309, "400 K": 0.349, "500 K": 0.372, "600 K": 0.387}, "vibrational_entropy_at_300_k_j_per_k_and_mole_of_atoms": 18.4, "zero_point_energy_mev_per_atom": 73.8}, "vibrations": {"method": "Our sums over the same harmonic r²SCAN+rVV10 modes and Allen–Feldman diffusivities of our DFT code, with the cells pooled. A participation ratio is 1 where all atoms share a mode's energy equally.", "known_error": "They weren't checked against measurements. In four cells of various glasses, VASP's wavenumbers agreed within about 5 cm⁻¹ (root mean square). So small a cell describes the lowest band poorly, and overstates a localised mode's participation ratio.", "columns": ["per cent of the modes", "their mean diffusivity in mm²/s", "per cent of the conductivity at 300 K", "their mean participation ratio at Γ", "per cent of the infrared intensity at Γ, by the Born charges of every cell"], "by_wavenumber_per_cm": {"0 to 100": [8.3, 0.524, 17.8, 0.2, 0.8], "100 to 200": [17.1, 0.34, 23.1, 0.25, 4.0], "200 to 300": [13.5, 0.282, 14.0, 0.36, 15.0], "300 to 400": [13.6, 0.327, 14.5, 0.37, 22.6], "400 to 500": [14.1, 0.326, 13.0, 0.36, 20.8], "500 to 600": [12.4, 0.294, 8.8, 0.32, 15.9], "600 to 700": [8.7, 0.291, 5.0, 0.3, 10.1], "700 to 800": [7.7, 0.258, 3.1, 0.23, 6.3], "800 to 900": [3.9, 0.169, 0.8, 0.12, 3.7], "900 to 1000": [0.6, 0.083, 0.1, 0.05, 0.8], "1000 to 1100": [0.1, 0.02, 0.0, 0.02, 0.1]}}, "dielectric_response": {"method": "Perturbation theory in r²SCAN+rVV10 by our DFT code, on a shifted 2×2×2 mesh, with the ions' part from the harmonic modes at Γ. One soft mode can dominate that part in a cell, so these are medians over every cell.", "known_error": "These weren't themselves checked against measurements. In 356 oxide cells both constants were a median 2% above those of a method in VASP, whose static constant erred by about 25% against measured oxides. That one was 1.6 to 1.8 times too high for five of nine films with much La or Zr, and only 0.4 to 0.6 of the four highest measured constants, those of Nb₂O₅, SrTa₂O₆, LaLuO₃ and a bismuth borate.", "electronic_dielectric_constant": 4.37, "static_dielectric_constant": 17.9, "mean_born_charges_e": {"Al": 3.01, "Hf": 4.87, "N": -2.97, "O": -2.39}}, "run_times": ["r²SCAN+rVV10 relaxation, perturbation theory with a field and Allen–Feldman sums in our DFT code, 6 runs (97 to 102 atoms): 624 to 833 s each on 16 vCPUs (AMD EPYC)."]}